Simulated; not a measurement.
{"formula": "Mg5Pt6Sb", "space_group": "Immm", "property": "plasma frequency and Fermi velocity", "method": {"name": "r²SCAN", "program": "The DFT code and BoltzTraP2 26.3.1", "known_error": "In our tests on 28 metals, its plasma frequencies missed the measured ones by 13% in the median and were mostly too high, most of all in the magnets Fe and FeSn, at 1.7 and 2.6 times the measured."}, "notes": ["BoltzTraP2 interpolated the bands from 3449 irreducible k-points. The sums over the Fermi surface are at 300 K, without spin–orbit coupling. The plasma frequency is Drude's, unscreened. All electrons are taken to have one mean free path λ, which isn't calculated. Correlations that make electrons heavier are left out."], "values": {"plasma_frequency_eV": 5.06, "rms_fermi_velocity_1e5_m_per_s": 7.87, "resistivity_times_mean_free_path_1e-16_ohm_m2": 16.3, "lowest_plasma_frequency_eV": 3.6, "highest_plasma_frequency_eV": 6.5, "resistivity_times_mean_free_path_along_best_axis_1e-16_ohm_m2": 9.71, "resistivity_times_mean_free_path_along_worst_axis_1e-16_ohm_m2": 32.0}, "structure": {"cell": {"a": 4.175, "b": 7.368, "c": 12.461}, "sites": [["Mg", "2a", 0, 0, 0], ["Mg", "4i", 0, 0, 0.3279], ["Mg", "4j", 0.5, 0, 0.1647], ["Pt", "4h", 0, 0.2531, 0.5], ["Pt", "8l", 0, 0.2503, 0.1678], ["Sb", "2d", 0.5, 0, 0.5]], "relaxed_in": "r²SCAN", "starting_structure": "a calculated one from the Alexandria database"}, "ground_state": {"method": "r²SCAN", "program": "dft", "energy_above_hull_meV_per_atom": 50, "magnetic_order": "none"}, "notes_on_the_results": {"notes": ["The plasma frequency is 6.50 eV along b, 4.65 along a and 3.60 along c, with a root mean square of 5.06. On their own k-mesh, these sums have 0.25 states per eV and atom at the Fermi level.", "The resistivity times λ is 9.71 × 10⁻¹⁶ Ω m² along b, 20.0 along a and 32.0 along c, with a harmonic mean of 16.3."]}, "run_times": {"this_property": ["r²SCAN single point with band energies, 12 runs (12 atoms, 240 k-points): from 12 s (bands at 485 k-points) to 31 s (bands at 320 k-points) on 16 vCPUs, summing to 3.9 min.", "BoltzTraP2, band interpolation and Boltzmann transport, 4 runs (12 atoms, 4 bands): from 7 s (77 irreducible k-points) to 15 s (1,272 irreducible k-points) on 4 vCPUs (Intel Xeon), summing to 39 s.", "BoltzTraP2, band interpolation and Boltzmann transport (12 atoms, 4 bands, 3,449 irreducible k-points): 39 s on 32 vCPUs (Intel Xeon).", "Together these used 86 vCPU-minutes."]}}